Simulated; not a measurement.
{"material": "amorphous Fe₇₈Si₁₃B₉", "nominal_atomic_percent": {"B": 9.0, "Fe": 78.0, "Si": 13.0}, "how_its_cells_were_made": "The learned potential PET-OMat-S 1.0 cooled 4 melts of about 100 atoms (starting temperature 2300 to 2500 K) at 63 to 70 K/ps, with its pressure corrected to DFT's, to 45% of their starting temperature, and then to 300 K in a few ps. VASP, in r²SCAN at one k-point, with collinear spin from a ferromagnetic start, then relaxed each glass's atoms and volume at 0 K. So fast a quench leaves more disorder than a real glass has, and the composition may really crystallise or unmix.", "cell": "Number 2 of 4. One cell's values scatter about the glass's.", "atoms_in_the_cell": {"B": 10, "Fe": 79, "Si": 13}, "structure": {"method": "A learned potential's quench, relaxed in r²SCAN by VASP.", "cubic_cell_side_angstrom": 10.458, "positions_angstrom": {"B": [[1.24, 9.87, 9.08], [4.28, 9.05, 8.49], [2.03, 4.91, 5.69], [4.78, 1.04, 6.63], [5.38, 5.63, 0.12], [0.33, 5.15, 5.98], [3.17, 3.93, 4.89], [3.49, 6.31, 8.14], [2.42, 2.57, 1.16], [9.77, 0.14, 7.08]], "Fe": [[9.51, 0.08, 9.86], [1.05, 3.52, 4.3], [1.89, 6.41, 9.82], [4.49, 3.62, 1.12], [6.47, 7.28, 3.08], [9.45, 2.43, 3.61], [6.83, 1.96, 6.82], [5.58, 0.48, 8.48], [3.68, 4.66, 9.5], [10.18, 5.49, 3.71], [0.21, 6.94, 7.28], [7.61, 5.24, 3.95], [2.69, 1.59, 5.64], [2.57, 6.94, 6.09], [6.25, 8.47, 8.91], [0.25, 1.24, 5.51], [2.94, 8.02, 3.86], [2.4, 4.72, 1.5], [7.95, 7.21, 7.76], [3.55, 1.94, 9.86], [1.47, 3.6, 9.8], [5.88, 0.71, 4.74], [7.43, 9.32, 4.25], [9.84, 9.9, 3.93], [8.11, 2.18, 1.15], [0.44, 3.13, 1.62], [10.07, 8.83, 8.32], [0.95, 3.21, 6.7], [6.37, 4.91, 6.11], [9.95, 0.57, 1.69], [6.02, 10.11, 2.24], [5.62, 5.63, 8.38], [9.89, 4.67, 8.01], [3.72, 9.53, 6.19], [8.96, 8.76, 6.11], [8.94, 4.33, 10.25], [7.59, 1.92, 9.25], [3.66, 0.91, 1.56], [5.23, 2.99, 8.16], [8.42, 8.34, 10.0], [4.39, 6.19, 1.88], [0.51, 7.56, 4.99], [4.17, 8.72, 1.94], [9.08, 3.64, 5.71], [8.58, 6.63, 1.58], [2.37, 8.15, 8.18], [4.87, 9.84, 10.43], [3.15, 0.33, 8.14], [8.36, 0.81, 5.52], [6.25, 9.56, 6.52], [0.32, 5.74, 1.27], [4.22, 7.3, 9.88], [3.74, 0.24, 3.76], [4.82, 2.78, 5.45], [1.17, 9.62, 6.73], [1.8, 5.17, 7.77], [3.21, 2.83, 3.19], [1.44, 0.89, 0.24], [2.26, 5.72, 3.7], [6.38, 3.86, 10.1], [0.27, 7.93, 2.62], [0.4, 8.47, 0.24], [7.41, 6.1, 9.9], [5.75, 1.65, 0.32], [3.97, 4.79, 6.66], [6.62, 5.05, 1.7], [2.69, 9.21, 10.36], [5.64, 2.17, 2.77], [8.41, 9.07, 1.9], [1.81, 9.67, 2.14], [0.97, 1.29, 8.16], [4.88, 7.47, 7.06], [7.94, 10.18, 8.02], [4.69, 6.55, 4.69], [8.93, 6.07, 5.83], [1.38, 1.37, 3.11], [5.05, 4.43, 3.67], [6.31, 7.82, 0.82], [9.26, 2.11, 7.61]], "Si": [[7.85, 0.83, 3.1], [2.29, 7.29, 1.54], [6.86, 7.3, 5.54], [8.88, 4.29, 2.14], [7.6, 4.09, 8.01], [1.69, 9.91, 4.54], [5.14, 8.87, 4.29], [9.99, 2.3, 10.0], [2.88, 2.88, 7.87], [7.07, 2.93, 4.6], [8.8, 7.5, 3.87], [7.19, 10.25, 0.02], [9.85, 6.51, 9.56]]}}, "density": {"method": "The volume that VASP's r²SCAN gave after the learned potential's quench.", "known_error": "Against 31 measured amorphous metals it was 3% high on average, and its root-mean-square error in a change was 9%.", "g_per_cm3": 7.09}}